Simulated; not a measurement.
{"step": "cyclo[CH(SiH3)CHCHCHCH]* → cyclo[CH(SiH2)CHCHCHCH]* + H*", "face": "Ti₅Si₃(0001)", "about": "Part of a network of reactions for the thermal atomic layer deposition of Ti5Si3 on itself. The slab was cut from the crystal at rev-vdW-DF2's lattice (a = 7.444, c = 5.105 Å), and is 7.7 Å thick, with its lowest 53% of atoms held and Si and Ti outermost. In rev-vdW-DF2 it had the lowest surface energy of 13 endings of 3 low-index faces that aren't polar, each in its smallest cell, at chemical potentials midway between those of the film's equilibria with its two neighbouring solids. It's a magnet in rev-vdW-DF2, with up to 0.3 μB on an atom, and the learned potentials that proposed its structures take no spin. In rev-vdW-DF2's tests of this slab with Cl, CO and an adatom, a finer k-mesh than the energies' moved an energy of adsorption by up to 0.005 eV (0.2%), and more held layers by 0.08 eV (3.8%), where the percentages are of those energies' mean size. The moments lie in the slab's held underside, and the calculated crystal has none. They vary by a few μB a cell with the method and the k-mesh, at little cost in energy. r²SCAN+rVV10 would make the clean slab a stronger magnet, and 10 meV an atom lower than without spin, but that state isn't used.", "method": "Plane-wave PAW DFT in our DFT code. rev-vdW-DF2 made the structures and vibrations, from starts that learned potentials proposed, and r²SCAN+rVV10, optB88-vdW and RPBE are single points on those structures. optB88-vdW is close kin to rev-vdW-DF2, so their agreement shows little, and RPBE has no dispersion, so it binds large fragments too weakly. A star marks what is adsorbed. Each fragment is alone in its cell on a clean face, where a film that grows is crowded and rough. Energies are electronic, with no zero-point energy unless they say so. The slab is Ti54Si36, with its lowest 48 atoms held, in a cell of 1.44 nm² by 25 Å, with a dipole correction. Its k-mesh is 2×2 shifted for structures and 3×3 shifted for energies, which are extrapolated from a Gaussian smearing of 0.2 eV. Each energy had a search for lower electronic states. rev-vdW-DF2's also tested for a magnet, and the other methods have spin only where it found one. Wavenumbers are with the slab held still, so by the reduced mass the stretch of a bond to one of its atoms is too low, by up to about half where that atom is much the lighter. Reactants and products are each at their lowest found, and apart, from runs that aren't among those timed here. For a metal complex that any cycle doses, a whole silane, H2, O2, O3 and N2O, that is only among the forms in which it lands from the gas. Free molecules and solids were relaxed in rev-vdW-DF2 too, in cells and meshes of their own, and each method has one cutoff for them and the slab. Atoms count as bonded within 1.22 times the sum of their covalent radii plus 0.1 Å, and hollows of different stacking aren't told apart.", "search": "The learned potential PET-MAD began 18 scans and 40 guesses with the bonds half made, and refined the lowest, which it also tried at 24 other places. Another learned potential climbed from 32 copies of the lowest tops. A second search began from a low pose of cyclo[CH(SiH3)CHCHCHCH]* that DFT had relaxed. DFT tried 5 of the lowest paths, and a lower one may exist. Moves between sites and conformers are taken to be faster than the step. One calculator jumped between all these structures, which is the likely cause of any warning on its trajectory's energy.", "known_errors": ["Against 15 barriers of small molecules on Ru, Rh, Ir and NiAl, derived from measurements (three are those of functionals that match molecular beams, one of them RPBE), the mean absolute error was 0.41 eV (46% of the mean size) in rev-vdW-DF2, 0.50 (55%) in r²SCAN+rVV10, 0.35 (39%) in optB88-vdW and 0.16 (18%) in RPBE. On average rev-vdW-DF2 put the 7 from the gas 0.56 eV (77%) too low, the 5 splittings on the surface 0.29 eV (31%) too low and the 3 recombinations 0.28 eV (22%) too high. In rev-vdW-DF2, 29 differences between them of over 0.2 eV (0.87 on average) were 58% off, and 86% had the right sign. So rev-vdW-DF2 missed our pass mark (0.2 eV and 25%, with differences under 50% off and 85% right in sign). RPBE met it. Trends between faces are barely tested. No measured case had a halogen, a precursor or a large ligand, or was on Mo or a silicide.", "A random 162 steps were searched again on PET-MAD alone, about three times as hard and from another seed. In rev-vdW-DF2 its top was over 0.1 eV lower (about 14% of a typical barrier) in 24, and that much higher in 11. Only 10 of the lower ones were converged saddles that lead to the products, and those were at most 0.5 eV lower.", "As a test of the program alone, VASP made r²SCAN+rVV10 single points on the same structures for 1099 steps of smaller fragments without spin. Its barriers differed from our DFT code's by a mean 0.004 eV (0.6% of their mean size), and by at most 0.03."], "outcome": "The top is a saddle that was converged on DFT's forces, with a negative curvature along its mode. DFT relaxations from its two sides gave the structures before and after it. Those could stop at 0.05 eV/Å, so either may be a shelf and no true minimum.", "top_above_the_reactants_eV": {"rev-vdW-DF2": 0.36, "r²SCAN+rVV10": 0.4, "optB88-vdW": 0.38, "RPBE": 0.56, "range": "0.20 eV, 47% of their mean size (0.04 eV without RPBE)"}, "top_above_the_free_molecule_eV": {"rev-vdW-DF2": -2.31, "r²SCAN+rVV10": -2.44, "optB88-vdW": -2.2, "RPBE": -1.08, "range": "1.36 eV, 68% of their mean size (0.24 eV without RPBE)", "signs": "agree"}, "reaction_energy_eV": {"rev-vdW-DF2": -1.32, "r²SCAN+rVV10": -1.37, "optB88-vdW": -1.27, "RPBE": -0.93, "range": "0.44 eV, 36% of their mean size (0.10 eV without RPBE)", "signs": "agree"}, "rates": {"about": "By transition-state theory, at kT/h over the highest in free energy of the top and the two sides, with no tunnelling, diffusion or count of equivalent paths. Where two fragments meet, a constant is per site, and is to be multiplied by both coverages. The adsorbate's atoms vibrate harmonically on a rigid slab, with imaginary modes and those under 50 cm⁻¹ raised to that, which understates the entropy of what is loosely bound.", "°C": [200, 300, 400], "forward": {"rev-vdW-DF2_zero_point_change_to_the_top_eV": -0.06, "rev-vdW-DF2_prefactor_over_the_top_at_300_°C_per_s": "4.8e+12", "log10_rate_constant_per_s": {"rev-vdW-DF2": [9.4, 10.0, 10.5], "r²SCAN+rVV10": [9.0, 9.7, 10.2], "optB88-vdW": [9.2, 9.8, 10.3], "RPBE": [7.4, 8.3, 9.0], "range": [2.0, 1.7, 1.5], "range_without_RPBE": [0.4, 0.3, 0.3]}}, "backward": {"rev-vdW-DF2_zero_point_change_to_the_top_eV": -0.05, "rev-vdW-DF2_prefactor_over_the_top_at_300_°C_per_s": "1.4e+13", "log10_rate_constant_per_s": {"rev-vdW-DF2": [-4.3, -1.2, 1.0], "r²SCAN+rVV10": [-5.3, -2.0, 0.3], "optB88-vdW": [-4.0, -1.0, 1.2], "RPBE": [-2.3, 0.5, 2.4], "range": [3.0, 2.5, 2.1], "range_without_RPBE": [1.3, 1.0, 0.9]}}, "from_the_gas": {"about": "Of an ideal gas that is trapped at every collision, and then either leaves or takes this step, on 15 sites a nm².", "collisions_per_site_and_s_at_10_Pa": [8200.0, 7500.0, 6900.0], "log10_chance_per_collision": {"rev-vdW-DF2": [0.0, 0.0, 0.0], "r²SCAN+rVV10": [0.0, 0.0, 0.0], "optB88-vdW": [0.0, 0.0, 0.0], "RPBE": [0.0, 0.0, 0.0], "range": [0.0, 0.0, 0.0], "range_without_RPBE": [0.0, 0.0, 0.0]}}}, "in_rev-vdW-DF2": {"apart": {"cyclo[CH(SiH3)CHCHCHCH]*": "Si to 3 Ti; H to 1 Ti (×3)", "H*": "H to 3 Ti", "cyclo[CH(SiH2)CHCHCHCH]*": "Si to 3 Ti; H to 1 Ti (×2); C to 1 Ti"}, "along_the_path": {"before": {"eV_against_the_top_on_the_structures_mesh": -0.34, "parting_Si1–H4_Å": 1.64, "bonded": "Si to 3 Ti; H to 1 Ti (×3)"}, "top": {"eV_against_the_top_on_the_structures_mesh": 0.0, "parting_Si1–H4_Å": 1.91, "bonded": "Si to 3 Ti; H to 1 Ti (×2); H to 1 Si and 1 Ti"}, "after": {"eV_against_the_top_on_the_structures_mesh": -0.31, "parting_Si1–H4_Å": 2.11, "bonded": "Si to 3 Ti; H to 1 Ti (×2); H to 1 Si and 2 Ti; C to 1 Ti"}}, "at_the_top": {"bonds_to_the_slab_Å": {"Si1–Ti(s)": [2.54, 2.58, 2.64], "H2–Ti(s)": [1.96], "H3–Ti(s)": [1.93], "H4–Ti(s)": [1.84], "H4–Si(s)": [1.88]}, "own_bonds_Å": {"Si1–H2": 1.6, "Si1–H3": 1.62, "Si1–C5": 1.94, "C5–C7": 1.49, "C7–C9": 1.37, "C9–C11": 1.45, "C5–C13": 1.48, "C11–C13": 1.37}, "bader_charge_e": "not given, as its basins were doubtful", "work_function_eV": {"clean": 4.54, "with_it": 4.38}, "d_band_centre_of_the_bonded_atoms_when_clean_eV": 0.95, "moment_of_the_cell_μB": {"clean": 2.07, "with_it": 0.4}, "largest_move_of_a_slab_atom_Å": 0.14, "wavenumbers_cm-1": "209i 48 77 86 106 174 216 295 342 443 555 572 622 678 680 708 749 809 813 888 902 913 940 976 1023 1074 1099 1154 1204 1215 1276 1332 1375 1432 1501 1529 1561 2999 3107 3117 3132 3137", "structure_Å": "Si1 0.00 0.00 1.66; H2 0.12 -1.60 1.75; H3 1.48 0.65 1.76; H4 -1.83 -0.29 1.23; C5 -0.57 0.42 3.47; H6 0.32 0.41 4.11; C7 -1.24 1.73 3.24; H8 -0.71 2.66 3.01; C9 -2.59 1.56 3.34; H10 -3.35 2.32 3.17; C11 -2.86 0.18 3.72; H12 -3.86 -0.24 3.85; C13 -1.68 -0.49 3.83; H14 -1.55 -1.54 4.07; Ti(s) 0.06 -1.88 -0.18; Ti(s) -1.60 0.94 -0.13; Ti(s) 1.53 0.90 -0.15; Si(s) -2.57 -1.43 -0.07"}}, "doubts": ["Some of these results are doubtful; see the notes after them."], "notes_on_the_results": {"doubts": ["cyclo[CH(SiH3)CHCHCHCH]* has no spin in r²SCAN+rVV10, which would make the slab a stronger magnet. Its energy includes rev-vdW-DF2's change with spin less the clean slab's, of -0.01 eV.", "cyclo[CH(SiH3)CHCHCHCH]* had the program's warning on its electronic state: unconfirmed state.", "H* has no spin in r²SCAN+rVV10, which would make the slab a stronger magnet. Its energy includes rev-vdW-DF2's change with spin less the clean slab's, of -0.03 eV.", "H* had the program's warning on its electronic state: changed order, unconfirmed state.", "cyclo[CH(SiH2)CHCHCHCH]* has no spin in r²SCAN+rVV10, which would make the slab a stronger magnet. Its energy includes rev-vdW-DF2's change with spin less the clean slab's, of -0.01 eV.", "cyclo[CH(SiH2)CHCHCHCH]* had the program's warning on its electronic state: unconfirmed state.", "The top has no spin in r²SCAN+rVV10, which would make the slab a stronger magnet. Its energy includes rev-vdW-DF2's change with spin less the clean slab's, of -0.01 eV.", "The top had the program's warning on its electronic state: unconfirmed state.", "On PET-MAD the molecule broke as it landed in 24 of 112 tries, so it probably also has a faster way to split than this one."]}, "run_times": ["a search for a fragment's poses with the learned potential PET-MAD (104 atoms): 2,238 s on 16 vCPUs (Intel Xeon).", "a search for a step's saddles with the learned potential PET-MAD, 2 runs (104 atoms): 831 to 1,870 s each on 16 vCPUs (AMD EPYC, Intel Xeon).", "rev-vdW-DF2 search for a saddle and its ends in our DFT code, with the learned potential PET-MAD choosing the steps, 3 runs (104 atoms): 1,065 to 4,671 s each on 16 vCPUs (AMD EPYC, Intel Xeon).", "rev-vdW-DF2 relaxation of a slab in our DFT code (90 atoms): 360 s on 16 vCPUs (AMD EPYC).", "rev-vdW-DF2 single point on a slab in our DFT code, with a search for lower electronic states, 4 runs (90 to 104 atoms): 38 to 9,352 s each on 16 vCPUs (AMD EPYC, Intel Xeon).", "r²SCAN+rVV10 single point on a slab in our DFT code, with a search for lower electronic states, 2 runs (90 to 104 atoms): 299 to 334 s each on 16 vCPUs (Intel Xeon).", "optB88-vdW single point on a slab in our DFT code, with a search for lower electronic states (90 atoms): 889 s on 16 vCPUs (AMD EPYC).", "RPBE single point on a slab in our DFT code, with a search for lower electronic states (90 atoms): 1,175 s on 16 vCPUs (AMD EPYC).", "searches for saddles and their ends with a learned potential, and not DFT (104 atoms): 24 s on one shared H100.", "rev-vdW-DF2 single point on a slab in our DFT code, with a search for lower electronic states (104 atoms): 1,221 s on 32 vCPUs (AMD EPYC).", "optB88-vdW single point on a slab in our DFT code, with a search for lower electronic states (104 atoms): 801 s on 32 vCPUs (Intel Xeon).", "RPBE single point on a slab in our DFT code, with a search for lower electronic states (104 atoms): 387 s on 32 vCPUs (AMD EPYC).", "rev-vdW-DF2 force constants of an adsorbate by finite differences in our DFT code, 3 runs (104 atoms): 1,542 to 2,653 s each on 16 vCPUs (Intel Xeon)."]}